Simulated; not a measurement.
{"formula": "RuPtAl2", "space_group": "P4/mmm", "property": "optical response and colour of a metal", "method": {"name": "r²SCAN", "program": "dft", "known_error": "In our tests on 21 metals, its reflectance near 633 nm missed the measured one by 4 percentage points in the median, but by 19 to 28 in copper, TiN and AuAl₂, and in an earlier test by 38 in VN."}, "notes": ["The spectrum is that of independent particles, without local fields or spin–orbit coupling. The free electrons' damping isn't calculated, but taken as 0.1 eV. The transitions between bands are smeared by 0.1 eV, and their lifetimes, which would smooth peaks and dips, are left out.", "A reflectance is a flat surface's at normal incidence, and the colour is that of its mirror reflection in daylight. They and ε are means over polarisations. The film is free-standing and has that mean ε, and the sunlight is AM1.5G. The sphere is far smaller than the wavelength, and a value for a range is a mean over photon energy.", "The lowest plasmon is taken as the first energy at which ε₁ rises through zero with an ε₂ under 2, or under 5 if that zero is sharp. The strongest peak of energy loss can lie far higher. Over 8 eV ε₁ often grazes zero, so the plasmon can be many eV wide, and another zero could have counted. Its energy hasn't been tested against measurement."], "structure": {"cell": {"a": 4.178, "c": 3.117}, "sites": [["Ru", "1a", 0, 0, 0], ["Pt", "1c", 0.5, 0.5, 0], ["Al", "2e", 0, 0.5, 0.5]], "relaxed_in": "r²SCAN", "starting_structure": "a calculated one from the Open Quantum Materials Database"}, "values": {"unscreened_plasma_energy_of_free_electrons_eV": 4.98, "least_unscreened_plasma_energy_over_polarisations_eV": 4.85, "polarisation_of_plasmon_and_onset": "none, as they are those of the mean ε", "lowest_plasmon_eV": 20.33, "interband_onset_eV": null, "reflectance_percent": {"450 nm": 42, "550 nm": 47, "633 nm": 49, "650 nm": 48}, "permittivity_at_633_nm": {"ε1": 4.7, "ε2": 19}, "interband_ε2": {"0.5 eV": 6.7, "0.75 eV": 10, "1 eV": 16, "1.25 eV": 19, "1.5 eV": 18, "2 eV": 18, "3 eV": 13, "5 eV": 7.3}, "colour_CIELAB": {"L*": 74, "a*": -1, "b*": 5, "C*": 5}, "sunlight_absorbed_by_an_opaque_piece_percent": 49, "daylight_through_a_10_nm_film_percent": 27, "width_of_hyperbolic_range_eV": 0.0, "absorption_of_a_small_sphere_in_water_um2_per_um3": {"400 to 700 nm": 15, "700 to 1350 nm": 6.6}, "mean_interband_ε2_from_800_to_2500_nm": 15}, "ground_state": {"method": "r²SCAN", "program": "dft", "energy_above_hull_meV_per_atom": 0, "magnetic_order": "none"}, "notes_on_the_results": {"notes": ["The DFT code found the electrons' ground state again for the spectrum, with its own PAW datasets, at the structure that an earlier build had relaxed. The spectrum's ε₁ includes, at each photon energy, the part from the empty bands above those that are summed, and from the atoms' cores where their datasets allow that.", "The free electrons' plasma energy is 4.98 eV (4.8 across c and 5.2 along c). The mean ε₁ first rises through zero at 0.97 eV, but with an ε₂ of 18 that is too damped to count as a plasmon. The lowest zero that is sharp, or has little loss, is the plasmon at 20.33 eV.", "Up to 8 eV, the mean ε₂ of the transitions between bands has a local peak of 19 at 1.3 eV. It is already over 1 at 0.3 eV, the lowest energy that is looked at, so no onset is given. A clear window, in which it stays under 1 just above the plasmon, is looked for only where the plasmon lies under 5 eV.", "At 633 nm, depending on the polarisation, it reflects 46% across c and 54% along c, a contrast of 8 points.", "The absorption of a small sphere of it in water has no strong, clear peak between 0.5 and 5 eV, but rises to 44 μm² per μm³ by 5 eV. The sphere's plasmon needs ε₁ near −3.5 and a small ε₂.", "From 2.67 eV to 4.56 eV, ε₁ is negative for one polarisation and positive for another. But to count as hyperbolic it has to be larger in size than ε₂ in both, and no such range is 0.05 eV wide. Within that stretch it comes nearest at 3.94 eV, where ε is 3.0 + 9.6i across c and −2.9 + 9.2i along c.", "ε₁ only grazes zero at the plasmon of 20.33 eV, so a small change in ε₁ would remove that crossing. At energies just above the plasmon it stays under 0.03, and it turns negative again at 20.57 eV. Its widest positive stretch after that is from 23.09 eV to the spectrum's end, at 24.00 eV."]}, "run_times": {"this_property": ["r²SCAN single point with independent-particle optics (4 atoms, 1,134 k-points, 29 empty bands, k·p interpolation between 567 of the k-points): 20 s on 16 vCPUs (Intel Xeon)."]}}